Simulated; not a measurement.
{"formula": "Li2Nb2OsIrGa2", "space_group": "P-4m2", "property": "Mössbauer parameters", "of": {"nucleus": "189Os"}, "method": {"name": "r²SCAN", "program": "dft", "known_error": "These runs use's own PAW data, which differ from the ground state's."}, "notes": ["The parameters are for atoms at rest. Velocities are for the γ ray of 36.2 keV. The coupling is eQVzz, for the ground level's tabulated quadrupole moment Q of +860 mb (Stone, IAEA, INDC(NDS)-0833, 2021).", "The isomer shift is against a source of ¹⁸⁹Ir, from the density at the nucleus by a straight line that is fitted to the measured shifts of 5 sites. So few sites, none of them in an alloy, make the known error itself unsure, and three of them are complex ions, which we calculated in salts of our own choice. We haven't compared this nucleus's calculated couplings with measured ones.", "Spin–orbit coupling is left out, which can move the gradients at and beside Os and Ir. In our tests it moved some heavy elements' by next to nothing, and Bi's in Bi₂Se₃ by over half."], "structure": {"cell": {"a": 4.342, "c": 6.124}, "sites": [["Li", "1a", 0, 0, 0], ["Li", "1c", 0.5, 0.5, 0.5], ["Nb", "2g", 0, 0.5, 0.2491], ["Os", "1b", 0.5, 0.5, 0], ["Ir", "1d", 0, 0, 0.5], ["Ga", "2g", 0, 0.5, 0.7544]], "relaxed_in": "r²SCAN", "starting_structure": "a calculated one from the Open Quantum Materials Database"}, "values": {"sites": {"Os": {"isomer_shift_mm_per_s": -0.95, "quadrupole_coupling_mm_per_s": 3.49, "Vzz_1e21_V_per_m2": 4.9, "asymmetry": 0, "Vzz_axis": "along c"}}}, "ground_state": {"method": "r²SCAN", "program": "dft", "energy_above_hull_meV_per_atom": 0, "magnetic_order": "none"}, "notes_on_the_results": {"notes": ["By Löwdin's projections in the DFT code, Os's d orbitals hold 7.07 electrons, and dxy + dx²−y² − (dxz + dyz)/2 − dz² is −0.01, with z along the axis of Vzz. These counts move charge from anions to cations, so they compare only between sites with like neighbours, and to about 0.03 electron. A positive imbalance makes Vzz more positive, but uneven p orbitals, which aren't counted, often outweigh it."]}, "run_times": {"this_property": ["r²SCAN single point with electric field gradients (8 atoms, 3,388 k-points): 2.8 min on 4 vCPUs (Intel Xeon).", "r²SCAN single point with electric field gradients on a coarser k-mesh as a check (8 atoms, 1,694 k-points): 36 s on 4 vCPUs (Intel Xeon).", "r²SCAN single point (8 atoms, 768 k-points): 29 s on 4 vCPUs (Intel Xeon).", "Together these used 16 vCPU-minutes."]}}